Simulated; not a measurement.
{"formula": "AgCuAl2Te4", "space_group": "I-4", "property": "point defect", "of": {"defect": "Ag vacancy"}, "method": {"name": "r²SCAN+rVV10 supercell at one k-point, searched from several starting structures in PBEsol, corrected for its size, and set against HSE06's band edges", "program": "VASP 6.6.1, with our DFT code for the band edges and the permittivity, and pydefect 0.10.1 for the correction", "known_error": "This sort of defect wasn't checked systematically, but donors' levels deeper than 0.1 eV were 0.4 eV from measured ones on average, and anion vacancies' 0.6 eV; formation energies were 0.5 eV off for Schottky and Frenkel pairs, nearly all in halides, and a like calculation of neutral oxygen vacancies was 0.8 eV off."}, "notes": ["Charges from +1 to −1 were calculated, in a supercell of 48 atoms whose images lie 11.5 Å apart. There, at one mean-value k-point, away from Γ, VASP relaxed six defect structures with PBEsol, and then, with r²SCAN+rVV10, the best at each charge that the defect held. A relaxation stops, often at its first step in the second functional, once it is predicted to gain under 4 meV more in the first or 8 meV in the second, and that gain is counted. One that runs out of steps may have up to 50 meV left. The size correction (after Kumagai and Oba) uses a static permittivity of 9.7 to 9.9 by axis.", "The remaining notes are on the crystal's structure and ground state.", "r²SCAN+rVV10 puts Cu's and Ag's filled d levels too high, so such a compound's gap is typically 0.6 to 1.1 eV too narrow, and can close.", "With spin–orbit coupling a gap in r²SCAN+rVV10 is usually too narrow, so it needn't be nearer the real one than the gap without."], "values": {"host_band_gap_eV": 2.12, "stable_charges": [0, -1], "transition_levels": [{"charges": "0/-1", "above_valence_band_eV": 0.08, "below_conduction_band_eV": 2.04, "kind": "shallow acceptor"}], "formation_energy_with_fermi_level_at_valence_band_top_eV": {"0": 0.62, "-1": 0.7}, "formation_energy_with_fermi_level_in_mid_gap_eV": -0.36, "growth_for_these_energies": {"favours_the_defect": "most", "chemical_potentials_from_elements_at_0_K_eV": {"Ag": -0.26}, "in_equilibrium_with": ["the phases into which the crystal would decompose, in its place", "solid CuAlTe₂ from the Materials Project", "solid Al₂Te₅ from the Materials Project", "solid CuAl₅Te₈ (structure by analogy)"]}, "opposite_growth": {"chemical_potentials_from_elements_at_0_K_eV": {"Ag": 0.0}, "in_equilibrium_with": ["the phases into which the crystal would decompose, in its place", "elemental Cu", "solid AgAlTe₂ from the Materials Project"], "adds_to_formation_energy_eV": 0.26}}, "structure": {"cell": {"a": 6.16, "c": 12.05}, "sites": [["Ag", "2a", 0, 0, 0], ["Cu", "2c", 0, 0.5, 0.25], ["Al", "2b", 0, 0, 0.5], ["Al", "2d", 0, 0.5, 0.75], ["Te", "8g", 0.2372, 0.2445, 0.3692]], "relaxed_in": "r²SCAN+rVV10", "starting_structure": "a calculated one from the Open Quantum Materials Database"}, "ground_state": {"method": "r²SCAN+rVV10", "program": "our DFT code", "energy_above_hull_meV_per_atom": 7, "magnetic_order": "none"}, "notes_on_the_results": {"notes": ["Aligned by the mean electrostatic potential, HSE06's valence-band top lies 0.43 eV below r²SCAN+rVV10's, and its conduction-band bottom 0.10 eV above r²SCAN+rVV10's, whose gap is 1.60 eV with the supercell's settings. These values leave out spin–orbit coupling, which narrows the ground state's gap by 0.14 eV. Unless it is said below, a deep level stays put while those edges move, so its depth changes by that edge's shift.", "The level (0/−1) is shallow: no deeper state of its hole was found by a search that began in PBEsol, and a hydrogen-like model with a calculated band mass of 0.55 free-electron masses binds it by roughly 0.078 eV.", "At a charge of −1, its 4 nearest Te (at first 2.75 Å away) move about 0.2 Å inwards.", "These energies put the crystal 7 meV per atom above its competing phases of other formulas, which is within the functional's error, so it is taken as level with them, which narrows the chemical potentials' range or fixes them.", "With the Fermi level less than 1.42 eV below the conduction-band bottom its energy is below zero, so it would form until it had pushed the Fermi level back."]}, "run_times": {"this_property": ["Our DFT code, r²SCAN single point, 2 runs (8 atoms): 10 s (36 k-points) and 19 s (200 k-points) on 4 vCPUs (AMD EPYC).", "Our DFT code, r²SCAN single point with band energies, 3 runs (8 atoms): from 14 s (36 k-points, bands at 18 k-points) to 20 s (36 k-points, bands at 62 k-points) on 4 vCPUs (AMD EPYC), summing to 48 s.", "Our DFT code, HSE06 single point with band energies (8 atoms, 4×4×4 k-mesh, bands at 2 k-points): 80 s on 16 vCPUs (AMD EPYC).", "Our DFT code, r²SCAN DFPT Γ-point phonons, permittivity and Born charges with their ground state (8 atoms, 75 k-points, 6×6×6 k-mesh for the density and further k-points of its own for the field's response): 62 s on 16 vCPUs (AMD EPYC).", "pydefect, finite-size charge corrections, 5 runs: 2 to 3 s each on 4 vCPUs (AMD EPYC), summing to 12 s.", "Its runs, timed or not, include those on the perfect crystal, and any on an element, but not those behind its hull of competing phases."]}}